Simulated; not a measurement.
{"formula": "Ni7ZnAs2", "space_group": "I4/mmm", "property": "relaxed structure and formation energy", "method": {"name": "r²SCAN", "program": "dft", "known_error": "On compounds other than oxides and halides in our tests, it missed measured formation enthalpies by 0.06 eV per atom and volumes by 1.6% on average. Its competing phases and elements may have used any of our builds. Put on one zero, their energies agreed within 0.13 meV per atom in nine of ten, but about one magnetic run in fifty ended in another state."}, "notes": ["A learned potential took the relaxation's first steps, and DFT finished it. No distortion of lower symmetry was looked for, except any that an order of spins or orbitals brings, so the crystal may be unstable against one.", "The hull is built from a list of measured and predicted phases of these elements, in the same method. Most of those were relaxed by a learned potential and then loosely by DFT, which in a few left the potential's cell as it was.", "In our tests the cohesive energies of 22 transition metals missed by 0.4 eV per atom on average, and a compound carries its elements' errors in proportion.", "The states at the Fermi level are averaged over about 0.1 eV.", "A label such as Ni1 counts that element's sites, in the structure's order.", "Our list of phases has no other structure of this formula, so none was compared."], "structure": {"cell": {"a": 3.654, "c": 18.413}, "sites": [["Ni", "2a", 0, 0, 0], ["Ni", "4d", 0, 0.5, 0.25], ["Ni", "8g", 0, 0.5, 0.0925], ["Zn", "2b", 0, 0, 0.5], ["As", "4e", 0, 0, 0.1694]], "relaxed_in": "r²SCAN", "before_relaxation": {"source": "a calculated one from the Alexandria database", "space_group": "I4/mmm", "cell": {"a": 3.679, "c": 18.808}, "sites": [["Ni", "2a", 0, 0, 0], ["Ni", "4d", 0, 0.5, 0.25], ["Ni", "8g", 0, 0.5, 0.0929], ["Zn", "2b", 0, 0, 0.5], ["As", "4e", 0, 0, 0.1697]]}}, "values": {"formation_energy_eV_per_atom": -0.175, "energy_above_hull_meV_per_atom": 29, "cohesive_energy_eV_per_atom": 4.15, "band_gap_eV": 0.0, "states_at_fermi_level_per_eV_per_atom": 0.49, "unenhanced_sommerfeld_coefficient_mJ_per_K2_per_mol_of_atoms": 1.15, "density_g_per_cm3": 8.46, "volume_Å3_per_atom": 12.29, "magnetic_order": "none", "dimensions_of_bonding": 3, "is_polar": false, "nearest_neighbours_Å": {"Ni–As": 2.31, "Ni–Ni": 2.5, "Ni–Zn": 2.5}, "neighbours": {"Ni1": "8 Ni at 2.50 Å and 4 Zn at 2.58 Å [cuboctahedron]", "Ni2": "4 As at 2.35 Å and 6 Ni (4 at 2.58 and 2 at 2.90 Å) [NiAs₄ tetrahedron, angles 102 to 113°]", "Ni3": "2 As at 2.31 Å, 7 Ni (2 at 2.50, 4 at 2.58 and 1 at 2.90 Å) and 2 Zn at 2.50 Å", "Zn": "12 Ni (8 at 2.50 and 4 at 2.58 Å) [cuboctahedron]", "As": "8 Ni (4 at 2.31 and 4 at 2.35 Å) [AsNi₈ cube]"}, "shortest_distances_of_other_pairs_Å": {"Zn–Zn": 3.65}, "lowest_mixture_of_other_formulas": [{"formula": "Ni12As5", "space_group": "I4/m", "share_of_atoms": 0.68, "formation_energy_eV_per_atom": -0.224, "structure_is_by_analogy": true}, {"formula": "NiZn", "space_group": "P4/mmm", "share_of_atoms": 0.2, "formation_energy_eV_per_atom": -0.254, "structure_is_from": "the Materials Project"}, {"formula": "Ni", "share_of_atoms": 0.12}], "energy_above_that_mixture_meV_per_atom": 29}, "notes_on_the_results": {"notes": ["Through its 4 As, Ni2 shares edges with 6 Ni, and corners with 16 Ni (Ni–As–Ni 102 to 179°). Through its 2 As, Ni3 shares an edge with 1 Ni, and corners with 12 Ni (Ni–As–Ni 68 to 179°). That count leaves out Zn.", "The formation energy is relative to ferromagnetic fcc Ni, hcp Zn and black As (not its usual form).", "The relaxed crystal is itself among the listed phases, one from Alexandria.", "No lower state came from starting with parallel spins."]}, "run_times": {"relaxation_and_ground_state": ["The learned potential PET-OMat, first guess at the structure, which DFT may not use (10 atoms): 14 s on 4 vCPUs (AMD EPYC).", "r²SCAN single point, 5 runs (10 atoms): from 10 s (256 k-points, light settings) to 46 s (100 k-points, spin-polarised) on 4 vCPUs, summing to 2.0 min.", "r²SCAN relaxation (10 atoms, 288 k-points, 5 steps): 24 s on 4 vCPUs (Intel Xeon 6975P-C).", "r²SCAN single point with band energies (10 atoms, 512 k-points, bands at 184 k-points): 33 s on 4 vCPUs (Intel Xeon Platinum 8488C).", "Together these used 13 vCPU-minutes."]}}